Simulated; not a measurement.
{"formula": "Ba2ZnBiSb", "space_group": "P2_1/m", "property": "Mössbauer parameters", "of": {"nucleus": "121Sb"}, "method": {"name": "r²SCAN+rVV10", "program": "dft", "known_error": "In our tests its isomer shifts missed 16 measured ones by 0.5 mm/s on average, and its quadrupole couplings missed 83 measured ones of various elements, three of them Sb's, by 10% in the median."}, "notes": ["The parameters are for atoms at rest. Velocities are for the γ ray of 37.13 keV. The coupling is eQVzz, for the ground level's tabulated quadrupole moment Q of −543 mb (Stone, IAEA, INDC(NDS)-0833, 2021).", "The isomer shift is against InSb, from the density at the nucleus by a straight line that is fitted to the measured shifts of 16 sites. In our tests that line put InSb itself at +0.47 mm/s, and not at zero. How well it ranks similar crystals hasn't been tested.", "Spin–orbit coupling is left out, which can move the gradients at and beside Bi and Sb. In our tests it moved some heavy elements' by next to nothing, and Bi's in Bi₂Se₃ by over half.", "The remaining notes are on the crystal's structure and ground state.", "Without spin–orbit coupling, the gap in r²SCAN+rVV10 of a compound of Pb, Bi or Po can be far wider than the real one, as it is in PbTe and Bi₂Te₃."], "caution": "The crystal's structure or ground state is in some doubt; see the notes after the results.", "structure": {"cell": {"a": 7.284, "b": 5.01, "c": 10.053, "beta": 93.26}, "sites": [["Ba", "2e", 0.179, 0.25, 0.3644], ["Ba", "2e", 0.2552, 0.25, 0.9011], ["Zn", "2e", 0.5235, 0.25, 0.6392], ["Bi", "2e", 0.6884, 0.25, 0.3856], ["Sb", "2e", 0.7527, 0.25, 0.8615]], "relaxed_in": "r²SCAN+rVV10", "starting_structure": "a calculated one from the Alexandria database"}, "values": {"sites": {"Sb": {"isomer_shift_mm_per_s": 0.95, "quadrupole_coupling_mm_per_s": -9.41, "Vzz_1e21_V_per_m2": 21.5, "asymmetry": 0.42, "Vzz_axis": "towards a neighbouring Zn"}}}, "ground_state": {"method": "r²SCAN+rVV10", "program": "dft", "energy_above_hull_meV_per_atom": 39, "magnetic_order": "none"}, "notes_on_the_results": {"notes": ["By Löwdin's projections, Sb's valence shell holds 1.57 s and 4.06 p electrons, of which the p orbital along the axis of Vzz holds 1.26 electrons, and the two across it 1.40 each on average. These counts move charge from anions to cations, so they compare only between sites with like neighbours, and to about 0.03 electron. In our tests an imbalance of under 0.2 electron followed the gradient poorly. In a few test crystals an s electron was worth about −19 mm/s of shift, and a p electron +1.", "The remaining notes are on the crystal's structure and ground state.", "The crystal's relaxation moved far from the starting structure.", "Spin–orbit coupling takes the ground state's density of states at the Fermi level from 0.00 to 0.05 per eV per atom."]}, "run_times": {"this_property": ["r²SCAN+rVV10 single point with electric field gradients (10 atoms, 108 k-points): 24 s on 16 vCPUs (Intel Xeon).", "r²SCAN+rVV10 single point (10 atoms, 108 k-points): 20 s on 16 vCPUs (Intel Xeon).", "Together these used 12 vCPU-minutes."]}}